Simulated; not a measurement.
{"property": "formation energy and charge levels of a defect in a 2D semiconductor or insulator", "host": "monolayer GeSe (puckered)", "formula": "GeSe", "defect": "S on a site of Se", "symbol": "S_Se", "series": ["Atoms on a site of Se, in monolayer GeSe, with what is put in changing", "Monolayers with S on the site of an anion, with the host changing"], "method": "Plane-wave PAW DFT in our DFT code, on a free-standing monolayer that repeats only in its plane, with no symmetry and no vibrations. r²SCAN+rVV10 made 76 rough relaxations in a cell of 48 sites at one k-point, from different sites, remade bonds, random moves and net spins, and from the lowest neutral shapes among 120 relaxations in the learned potential PET-MAD and in another. r²SCAN+rVV10 relaxed the lowest few at each charge in the main cell of 100 sites at Γ, and HSE06, which has no dispersion here, relaxed the lowest few of those, and each charge's shape at the next. r²SCAN+rVV10 also tried HSE06's lowest. rev-vdW-DF2 relaxed only r²SCAN+rVV10's lowest, or failing that HSE06's. Each of these three functionals has its own lattice, which is held. Forces were brought under 0.025 eV/Å. The charges from −2 to +2 were tried. The screened hybrid is a single point on HSE06's structure. It is r²SCAN with a share of exact exchange that follows the sheet's calculated screening, from 8% at short range to 100% at long range. Spin–orbit coupling is only in the values that name it, which are single points with any moment along the normal. Each listed charge's lowest state in the main cell was tested by our DFT code's search for lower electronic states. A charged cell is corrected to a lone defect by our own form of the dielectric-slab correction (after Komsa and others, Phys. Rev. X 4, 031044), with r²SCAN+rVV10's static polarisabilities and the far atoms' potentials. The large cell has 196 sites.", "lab_check_and_known_error": "This kind missed its lab check for levels, sites and ionisation energies, and passed it for the type of doping. The levels were measured by tunnelling in Mo and W dichalcogenides on substrates, while these sheets are free, and are themselves uncertain by 0.1 to 0.35 eV. With spin–orbit shifts added, HSE06's one-electron levels missed 21 measured depths by 0.30 eV on average (14% of the gap, against a mark of 10%), mostly by being shallower, and ordered 87% of clearly different pairs rightly. Its charge transition levels missed 12 by 0.29 eV (15%), the screened hybrid's by 0.27 (14%), and both ordered only 55% rightly. HSE06 had the measured type of doping in 24 of 26 cases, and the site, shape or spin in 10 of 14, some of them measured on thicker crystals, and two hosts' ionisation energies missed by 3% on average. Before doubtful measurements were set aside those were 25 of 29, 10 of 15 and, for three hosts, 6%. No formation energy was checked against a measurement. In r²SCAN+rVV10, and mostly in Mo and W dichalcogenides, a cell about twice as large moved formation energies and levels by 0.02 eV on average (under 1% of the mean energy or gap), though a shallow carrier's can move by 0.2. In that functional VASP repeated 49 formation energies to 0.02 eV on average (0.7% of their mean size), and 99 levels to under 0.01 eV (0.3% of the gap). In 59 cases from across this kind, a search with three times the starts found an HSE06 state that was over 0.1 eV lower (4% of a typical gap) at 10 of 195 charges, by up to 0.85 eV, though at none in a Mo or W dichalcogenide.", "definitions": "A defect counts as named while its guests stay near their sites and no other atom leaves its own by most of a bond. Other defects of the same atoms, such as swaps, weren't searched in full. Charge transition levels are thermodynamic, between the lowest shapes and spins found at each charge, and include the weakly screened energy of charging a sheet in vacuum. Of the band gaps, only the screened hybrid's and G₀W₀'s have that energy too, so a level just beyond another method's edge (a negative depth) can be inside a free sheet's gap. The screened hybrid's depths can be a few tenths of an eV too large, as its gap is mostly wider than G₀W₀'s and lacks spin–orbit coupling. A substrate or a dielectric would narrow the gap, and make donors and acceptors shallower. A carrier spreads over the cell if its mean weight on the outer half of the atoms is over 60% of that on all. A charge that is only such a carrier isn't counted, and a method that doesn't hold a charge has no value for its levels. A defect that is positive at mid-gap acts as a donor, and one that is negative as an acceptor, while a neutral one may still be a deep trap. There two charges are given where a level lies within 0.1 eV, and a neutral defect's spread carrier counts as given up. The screening length is 2π times the in-plane polarisability. One-electron levels are Kohn–Sham eigenvalues above that method's valence band, aligned by the far atoms with no charge correction. They're among the ten bands on either side of the last filled one, less those that spread over the cell. Without spin or spin–orbit coupling each holds two electrons. HSE06's solid reservoirs have r²SCAN+rVV10's cells, which are scaled to its own minimum unless they hold layers, chains or molecules. In a limit that is rich in one of the host's elements, the monolayer sets the other's, and no further compound is considered. A method in which the monolayer is unstable against its elements has no such limits. Heights count from the bent sheet, and nearest atoms are in Å from the defect's middle, with z along the normal. Moments are Hirshfeld's. A small v is a vacancy.", "notes": ["S_Se(-2) bends or strains the whole cell, so its energy depends on the cell's size.", "S_Se(-2) fits the model of its charge poorly, so its correction is less sure.", "S_Se(-2) ended with another shape in rev-vdW-DF2 than it started with.", "In r²SCAN+rVV10 the level to the charge +2 lies well inside the valence band, and isn't listed.", "At the charge +1, r²SCAN+rVV10 didn't hold a further hole at the defect.", "In HSE06 the level to the charge -1 lies well inside the conduction band, and isn't listed.", "In the screened hybrid the charge -2 isn't listed as stable, since it's the lowest only at Fermi levels where the perfect sheet itself traps carriers, or within 0.05 eV of those."], "host_values": {"lattice_constants_Å": {"HSE06": [3.798, 4.605], "r²SCAN+rVV10": [3.765, 4.633], "rev-vdW-DF2": [3.96, 4.285]}, "bonds_in_HSE06_Å": {"Ge–Se": [2.52, 2.57]}, "band_gap_eV": {"HSE06": 1.91, "screened hybrid": 2.65, "r²SCAN+rVV10": 1.61, "rev-vdW-DF2": 1.19, "r²SCAN+rVV10 with spin–orbit coupling": 1.57, "G₀W₀ from r²SCAN, on HSE06's structure": 2.65}, "valence_band_from_the_vacuum_eV": {"HSE06": -5.12, "screened hybrid": -5.51, "r²SCAN+rVV10": -4.99, "rev-vdW-DF2": -4.71, "r²SCAN+rVV10 with spin–orbit coupling": -4.97}, "static_screening_length_in_r²SCAN+rVV10_Å": 46.0, "carriers_trapped_by_the_perfect_sheet": {"about": "In the same cells and methods, the sheet with no defect was searched for a pair of holes or of electrons that traps itself, from joined atoms and broken bonds, and in HSE06 for a single carrier, from a few distortions. A positive depth means that they are lower trapped than in the band, and a negative one that the state is metastable. No barrier to trapping was calculated, and none of this was checked against a measurement.", "states": [{"carriers": "an electron", "structure_in_HSE06": "No bond is made or broken. The largest moment is 0.23 μB, on Ge.", "transition": "(0/-1)", "below_the_conduction_band_eV": {"HSE06": -0.34, "screened hybrid": 0.04}}, {"carriers": "two electrons", "structure_in_HSE06": "Of the host's atoms, these have drawn together: Ge–Ge from 3.94 to 2.61 Å, Ge–Se from 3.45 to 2.61 Å and Ge–Se from 3.45 to 2.74 Å. Of the host's atoms, these have drawn apart: Ge–Se from 2.57 to 3.12 Å, Ge–Se from 2.57 to 3.16 Å and Ge–Se from 2.57 to 3.47 Å. The sheet bends by 0.3 Å across the cell.", "transition": "(0/-2)", "below_the_conduction_band_eV": {"HSE06": -0.17, "screened hybrid": 0.22, "r²SCAN+rVV10": -0.33}}]}, "formation_energy_eV_per_formula_unit": {"HSE06": -0.36, "r²SCAN+rVV10": -0.17, "rev-vdW-DF2": -0.29}}, "formation_energy_when_neutral_eV": {"from α-S and solid Se (P3_121)": {"HSE06": -0.06, "r²SCAN+rVV10": -0.13, "rev-vdW-DF2": -0.15, "r²SCAN+rVV10 in the large cell": -0.13}, "on the two limits": "They are lower bounds, since a guest's own compounds with the host's elements may form first, which can raise them by several eV.", "Ge-rich, with S from α-S": {"HSE06": -0.42, "r²SCAN+rVV10": -0.3, "rev-vdW-DF2": -0.44}, "Se-rich, with S from α-S": {"HSE06": -0.06, "r²SCAN+rVV10": -0.13, "rev-vdW-DF2": -0.15}}, "charge_with_the_Fermi_level_at_mid_gap": {"HSE06": "0", "screened hybrid": "0", "r²SCAN+rVV10": "0", "rev-vdW-DF2": "0"}, "charges_stable_within_the_gap": {"HSE06": [0], "screened hybrid": [0]}, "charge_transition_levels": [{"transition": "(0/-2)", "caution": "Some of these results are doubtful; see the notes after them.", "from_the_vacuum_eV": {"HSE06": -2.89, "screened hybrid": -2.87, "r²SCAN+rVV10": -2.87, "rev-vdW-DF2": -2.86, "r²SCAN+rVV10 with spin–orbit coupling": -2.87, "r²SCAN+rVV10 in the large cell": -2.85}, "above_the_valence_band_eV": {"HSE06": 2.22, "screened hybrid": 2.64, "r²SCAN+rVV10": 2.12, "rev-vdW-DF2": 1.85, "r²SCAN+rVV10 with spin–orbit coupling": 2.1, "r²SCAN+rVV10 in the large cell": 2.13}, "below_the_conduction_band_eV": {"HSE06": -0.31, "screened hybrid": 0.01, "r²SCAN+rVV10": -0.51, "rev-vdW-DF2": -0.66, "r²SCAN+rVV10 with spin–orbit coupling": -0.53, "r²SCAN+rVV10 in the large cell": -0.53}, "notes_on_the_results": {"caution": ["In HSE06 and the screened hybrid the perfect sheet's own level for trapped electrons is deeper than this one or within 0.2 eV of it, so in this step the defect holds them little better, if at all. At the charge -2 the same atoms were 0.3 eV lower as another defect, in HSE06, which isn't counted."]}}], "agreement_of_the_methods": "HSE06, r²SCAN+rVV10 and rev-vdW-DF2 agree on the sign of the formation energy from the elements, and span 0.09 eV, or 60% of the largest. HSE06, screened hybrid, r²SCAN+rVV10 and rev-vdW-DF2 agree on its charge at mid-gap. From the vacuum, the 4 functionals' (0/-2) levels span 0.03 eV, or 2% of HSE06's gap.", "states": [{"charge": 0, "method": "HSE06", "net_spin_μB": 0, "structure": "One S lies 0.19 Å inwards and 0.05 Å sideways from a site of Se, with 3 Ge at 2.39 and 2.44 (×2) Å.", "Bader_charges_e": ["S -0.92"], "one_electron_levels_in_the_gap_eV": {"HSE06": [], "r²SCAN+rVV10 with spin–orbit coupling": []}, "nearest_atoms": ["S 0.00 0.00 0.93", "Ge 0.00 -0.62 -1.38", "Ge 1.81 1.62 1.20", "Ge -1.81 1.62 1.19", "Ge 1.88 -2.92 1.26", "Ge -1.88 -2.92 1.26", "Se 1.90 2.26 -1.24", "Se -1.89 2.26 -1.25", "Se -1.89 -2.36 -1.20", "Se 1.89 -2.36 -1.21", "Se 3.76 -0.06 1.12", "Se -3.76 -0.06 1.12"], "next_states_found": [{"higher_by_eV": {"HSE06": 0.7}, "net_spin_μB": 0, "structure": "One Ge lies 0.87 Å inwards and 1.38 Å sideways from a site of Se, with 2 Se at 2.33 and 2.50 Å, 1 S at 2.35 Å and 1 Ge at 2.61 Å. From it, that site's other neighbours are 1 Ge at 3.83 Å. One Se lies 1.09 Å outwards and 0.87 Å sideways from a site of Se, with 2 Ge at 2.33 and 2.48 Å. One S lies 0.15 Å inwards and 0.21 Å sideways from a site of Se, with 3 Ge at 2.35, 2.40 and 2.44 Å. A site of Ge is empty. The sheet bends by 0.4 Å across the cell."}]}, {"charge": -2, "method": "HSE06", "net_spin_μB": 0, "structure": "One Ge lies 1.70 Å inwards and 1.10 Å sideways from a site of Ge, with 1 S at 2.25 Å, 1 Se at 2.53 Å and 3 Ge at 2.76 (×2) and 2.80 Å. From it, that site's other neighbours are 1 Se at 3.38 Å. One Ge lies 1.69 Å inwards and 1.10 Å sideways from a site of Ge, with 1 S at 2.25 Å, 1 Se at 2.53 Å and 3 Ge at 2.77 (×2) and 2.80 Å. From it, that site's other neighbours are 1 Se at 3.37 Å. One S lies 0.19 Å outwards and 1.24 Å sideways from a site of Se, with 2 Ge at 2.25 Å. From it, that site's other neighbours are 1 Ge at 4.04 Å. The sheet bends by 0.6 Å across the cell.", "Bader_charges_e": ["Ge +0.54", "Ge +0.54", "S -0.81"], "one_electron_levels_in_the_gap_eV": {"HSE06": ["0.27: filled, 57% on Ge, 42% on Se"], "r²SCAN+rVV10 with spin–orbit coupling": ["0.31 (×2): filled"]}, "charge_correction_eV": 2.33, "nearest_atoms": ["Ge 1.38 -0.28 -0.83", "Ge -1.38 -0.28 -0.82", "S 0.01 0.20 0.88", "Se 1.78 1.82 -2.18", "Se -1.79 1.82 -2.18", "Ge 3.70 -1.68 -1.32", "Ge -3.71 -1.68 -1.33", "Ge 0.00 -2.11 -2.43", "Se -3.89 -1.40 1.12", "Se 3.89 -1.41 1.12", "Ge 1.79 -3.86 1.04", "Ge -1.80 -3.86 1.04", "Se 1.89 -3.57 -1.47", "Se 3.72 3.52 0.77", "Se -1.90 -3.58 -1.47", "Se -3.72 3.52 0.77", "Se 0.00 3.66 0.65", "Ge -5.63 0.42 1.09", "Ge 5.63 0.42 1.09"]}], "lowest_neutral_shapes_of_the_search": [{"method": "r²SCAN+rVV10, roughly, in the small cell", "above_the_lowest_eV": 0.0, "net_spin_μB": 0, "structure": "One S lies 0.15 Å inwards and 0.05 Å sideways from a site of Se, with 3 Ge at 2.40 and 2.43 (×2) Å."}, {"method": "r²SCAN+rVV10, roughly, in the small cell", "above_the_lowest_eV": 0.77, "net_spin_μB": 0, "structure": "One Ge lies 0.85 Å inwards and 1.36 Å sideways from a site of Se, with 2 Se at 2.32 and 2.50 Å, 1 S at 2.36 Å and 1 Ge at 2.60 Å. From it, that site's other neighbours are 1 Ge at 3.81 Å. One Se lies 1.09 Å outwards and 0.90 Å sideways from a site of Se, with 2 Ge at 2.32 and 2.47 Å. One S lies 0.12 Å inwards and 0.16 Å sideways from a site of Se, with 3 Ge at 2.36, 2.39 and 2.42 Å. A site of Ge is empty. The sheet bends by 0.3 Å across the cell."}, {"method": "r²SCAN+rVV10, roughly, in the small cell", "above_the_lowest_eV": 1.42, "net_spin_μB": 0, "structure": "One Ge lies 0.92 Å inwards and 1.19 Å sideways from a site of Ge, with 1 S at 2.26 Å, 2 Se at 2.51 Å and 2 Ge at 2.71 and 2.85 Å. One Ge lies 0.92 Å inwards and 1.18 Å sideways from a site of Ge, with 1 S at 2.26 Å, 2 Se at 2.51 Å and 2 Ge at 2.72 and 2.85 Å. One S lies 0.83 Å outwards and 1.34 Å sideways from a site of Se, with 2 Ge at 2.26 Å. From it, that site's other neighbours are 1 Ge at 4.05 Å."}], "run_times": ["r²SCAN+rVV10 single point in our DFT code (48 atoms): 20 s on 4 vCPUs (AMD EPYC).", "r²SCAN+rVV10 rough relaxations of the search, up to eight in turn, in our DFT code, 18 runs (48 atoms): 40 to 1,480 s each on 4 vCPUs (AMD EPYC 9755).", "relaxations with a learned potential, and not DFT (48 atoms): 8 s on one shared H100.", "relaxations with the learned potential PET-MAD, and not DFT (48 atoms): 70 s on 16 vCPUs (AMD EPYC).", "r²SCAN+rVV10 single point in our DFT code, 5 runs (100 atoms): 39 to 134 s each on 16 vCPUs (AMD EPYC, AMD EPYC 9755, Intel Xeon 6975P-C).", "r²SCAN+rVV10 relaxation in our DFT code, 13 runs (100 atoms): 131 to 528 s each on 16 vCPUs (AMD EPYC 9755, Intel Xeon 6975P-C, Intel Xeon Platinum 8375C, Intel Xeon Platinum 8488C).", "HSE06 single point in our DFT code (100 atoms): 10 s on one H200.", "HSE06 relaxation in our DFT code, 8 runs (100 atoms): 16 to 25 s each on one H100.", "HSE06 search for a lower electronic state in our DFT code, 3 runs (100 atoms): 40 to 42 s each on one H100.", "r²SCAN+rVV10 search for a lower electronic state in our DFT code, 3 runs (100 atoms): 267 to 610 s each on 16 vCPUs (AMD EPYC 9755, Intel Xeon Platinum 8124M).", "screened hybrid single point in our DFT code (100 atoms): 30 s on one H200.", "screened hybrid single point with a search for a lower electronic state in our DFT code, 3 runs (100 atoms): 49 to 104 s each on one H100.", "rev-vdW-DF2 single point in our DFT code (100 atoms): 35 s on 16 vCPUs (AMD EPYC).", "rev-vdW-DF2 relaxation with a search for a lower electronic state in our DFT code, 3 runs (100 atoms): 98 to 453 s each on 16 vCPUs (AMD EPYC 9755, Intel Xeon 6975P-C).", "r²SCAN+rVV10 spin–orbit single point in our DFT code (100 atoms): 13 s on one H200.", "r²SCAN+rVV10 spin–orbit single point with a search for a lower electronic state in our DFT code, 3 runs (100 atoms): 13 to 37 s each on one H100.", "r²SCAN+rVV10 single point in our DFT code (196 atoms): 13 s on one H100.", "r²SCAN+rVV10 relaxation in our DFT code, 3 runs (196 atoms): 21 to 47 s each on one H100."]}